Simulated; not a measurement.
{"formula": "Tl2TcBr6", "space_group": "Fm-3m", "property": "magnetocrystalline anisotropy and orbital moments", "method": {"name": "r²SCAN with spin–orbit coupling, in the projected form, by second variation", "program": "dft", "known_error": "On insulators with first-row d³ or high-spin d⁵ ions in our tests, it missed the measured anisotropy by up to 0.35 meV per magnetic atom. On eight of those in the DFT code, second variation missed by up to 0.13 meV, which was half of that crystal's measured value, and gave the wrong sign for one with a tiny anisotropy. r²SCAN has no unique form for spins that can tilt. On 60 random magnets with small cells, in the DFT code but with older PAW data and coarser k-meshes, the spin–orbit part in its multicollinear form, which we trust less, differed from the projected form's by a median of 21%, and had the other sign for 6. In the projected form, second variation came within 10% of self-consistent runs for 56 of the 58 of those that had both."}, "notes": ["With 4d and 5d ions we have set three insulators against measurements, whose sizes are uncertain by a factor of two or three. For SrRu₂O₆ and NaOsO₃ r²SCAN gave the measured easy axis, but a smaller size, by up to about five times, or fifteen with canting left out. For (NH₄)₂ReF₆, with rubidium standing in for its ammonium, it gave about twice the size that a powder's susceptibility suggests, and the other sign.", "The anisotropy is for 0 K, and includes the dipolar energy. We haven't tested the orbital moments against measurements.", "The remaining notes are on the crystal's structure and ground state.", "Without a U, the gap in r²SCAN+rVV10 of a compound with moments on an open d shell can be several times too narrow.", "r²SCAN+rVV10 can choose the wrong magnetic order, or give one to a crystal that really has none."], "caution": "Some of these results are doubtful; see the notes after them.", "values": {"anisotropy_constant_MJ_per_m3": -0.0012, "anisotropy_energy_meV_per_magnetic_atom": -0.002, "easy_plane_at_right_angles_to": "c", "direction_is_clear_of_the_known_error": false, "orbital_moments_μB": {"spins along c": {"Tc": 0.03, "Br": 0.003}, "spins along a": {"Tc": 0.03, "Br": 0.003}}}, "structure": {"cell": {"a": 10.226}, "sites": [["Tl", "8c", 0.25, 0.25, 0.25], ["Tc", "4a", 0, 0, 0], ["Br", "24e", 0.2451, 0, 0]], "relaxed_in": "r²SCAN+rVV10", "starting_structure": "a calculated one, made by putting other elements into a structure from the Materials Project or the Crystallography Open Database and relaxing it with the learned potential PET-OMat"}, "ground_state": {"method": "r²SCAN+rVV10", "program": "dft", "energy_above_hull_meV_per_atom": 0, "magnetic_order": "antiferromagnetic"}, "notes_on_the_results": {"notes": ["In the calculated order, spins are opposed in 2/3 of the Tc–Tc pairs at 7.23 Å and in none at 10.23 Å. The real crystal's pattern can be another.", "Spin–orbit coupling is added to the collinear state by second variation. In r²SCAN the spin moments within atomic spheres are Tc ±2.16, Br ±0.03 μB. Without spin–orbit coupling, and on a rough k-mesh, the gap is about 1.7 eV.", "The spins come out lying in the plane at right angles to c. Along c they cost 0.0020 meV per magnetic atom more, so K = −0.0012 MJ/m³, to within about 0.0002 from the k-points and their smearing. Within the plane, a is easier than [110] by 0.0004 meV per magnetic atom. K is less than semilocal functionals usually miss by in an insulator, so which direction is easier isn't settled. The order has less symmetry than the crystal, and this is for the domain whose spins are reversed by the shortest step along [011] and kept by that along [110].", "In meV per magnetic atom, the energy along a less that along c is made of +0.0035 from spin–orbit coupling in second variation and −0.0055 from the dipolar fields between the atoms (without a sample's shape). Half the change in each element's spin–orbit energy is Tl +0.0167, Tc +0.0157, Br −0.0305. That splits what two elements cause together equally between them, and would add up to the first part if second order were exact.", "Orbital moments are means over a site's atoms, projected on orthogonalised (Löwdin) atomic orbitals, in second variation, and positive where parallel to the atom's spin.", "The elements' parts nearly cancel, so second variation may be far off a self-consistent result.", "The dipolar part is summed over the spin density of the run without spin–orbit coupling. It leaves out each atom's field on itself, taking an atom to be all the points that lie nearest to it.", "In its projected form, r²SCAN sees the spin density only along the direction that is being tested, so a tilt of the spins away from that direction has no exchange field.", "The finest k-mesh has 256 points, with a smearing of 0.05 eV. The directions are compared by their free energies at that smearing. The PAW data and the cutoff, of 528 eV, are the defaults of the DFT code.", "The remaining notes are on the crystal's structure and ground state.", "In its magnetic order, a distortion strains the crystal by up to 0.2%, which is averaged out in the structure that is given."]}, "run_times": {"this_property": ["r²SCAN single point (18 atoms, 32 k-points, spin-polarised): 28 s on 4 vCPUs (Intel Xeon).", "NumPy and SciPy, dipolar sum over the spin density: 21 s on 4 vCPUs (Intel Xeon).", "r²SCAN single point with force-theorem magnetic anisotropy, continued from the converged state, 2 runs (18 atoms, 32 k-points, spin-polarised): 1.8 min and 4.0 min (256-point k-mesh for the non-self-consistent bands) on 4 vCPUs (Intel Xeon).", "Together these used 26 vCPU-minutes."]}}